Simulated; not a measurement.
{"formula": "PdAu3Zn4", "space_group": "Pmma", "property": "optical response and colour of a metal", "method": {"name": "r²SCAN", "program": "dft", "known_error": "In our tests on 21 metals, its reflectance near 633 nm missed the measured one by 4 percentage points in the median, but by 19 to 28 in copper, TiN and AuAl₂, and in an earlier test by 38 in VN."}, "notes": ["The spectrum is that of independent particles, without local fields or spin–orbit coupling. The free electrons' damping isn't calculated, but taken as 0.1 eV. The transitions between bands are smeared by 0.1 eV, and their lifetimes, which would smooth peaks and dips, are left out.", "A reflectance is a flat surface's at normal incidence, and the colour is that of its mirror reflection in daylight. They and ε are means over polarisations. The film is free-standing and has that mean ε, and the sunlight is AM1.5G. The sphere is far smaller than the wavelength, and a value for a range is a mean over photon energy. The dip is the lowest clear local minimum from 390 to 750 nm, and its place is only rough.", "r²SCAN puts the filled d bands of Au too high, so any transitions from them begin too low, in a true metal by some tenths of an eV.", "The lowest plasmon is taken as the first energy at which ε₁ rises through zero with an ε₂ under 2, or under 5 if that zero is sharp."], "structure": {"cell": {"a": 8.911, "b": 6.092, "c": 4.473}, "sites": [["Pd", "2a", 0, 0, 0], ["Au", "2b", 0, 0.5, 0], ["Au", "2e", 0.25, 0, 0.4709], ["Au", "2f", 0.25, 0.5, 0.4739], ["Zn", "4h", 0, 0.2429, 0.5], ["Zn", "4k", 0.25, 0.2428, 0.9721]], "relaxed_in": "r²SCAN", "starting_structure": "a calculated one from the Alexandria database"}, "values": {"unscreened_plasma_energy_of_free_electrons_eV": 8.2, "least_unscreened_plasma_energy_over_polarisations_eV": 8.06, "polarisation_of_plasmon_and_onset": "none, as they are those of the mean ε", "lowest_plasmon_eV": null, "interband_onset_eV": null, "reflectance_percent": {"450 nm": 50, "550 nm": 70, "633 nm": 89, "650 nm": 90}, "permittivity_at_633_nm": {"ε1": -15, "ε2": 3.5}, "dip_in_reflectance": {"wavelength_nm": 490, "reflectance_percent": 47}, "interband_ε2": {"0.5 eV": 78, "0.75 eV": 24, "1 eV": 9.5, "1.25 eV": 5.3, "1.5 eV": 3.9, "2 eV": 2.6, "3 eV": 9.5, "5 eV": 4.9}, "plasmonic_quality_−ε1/ε2_at_633_nm": 4.2, "colour_CIELAB": {"L*": 87, "a*": 13, "b*": 19, "C*": 23}, "sunlight_absorbed_by_an_opaque_piece_percent": 18, "daylight_through_a_10_nm_film_percent": 53, "width_of_hyperbolic_range_eV": 0.0, "absorption_of_a_small_sphere_in_water_um2_per_um3": {"400 to 700 nm": 26, "700 to 1350 nm": 0.87}, "mean_interband_ε2_from_800_to_2500_nm": 18}, "ground_state": {"method": "r²SCAN", "program": "dft", "energy_above_hull_meV_per_atom": 7, "magnetic_order": "none"}, "notes_on_the_results": {"notes": ["The free electrons' plasma energy is 8.20 eV (8.2 along a, 8.1 along b and 8.4 along c). The mean ε₁ first rises through zero at 7.22 eV, but with an ε₂ of 3.4 that is too damped to count as a plasmon. With such a loss a zero counts only if its width is under a fifth of its energy, and this one's width is more than that energy. The mean ε has no plasmon up to 24 eV.", "Up to 8 eV, the mean ε₂ of the transitions between bands has a local peak of 10 at 2.8 eV. It is already over 1 at 0.3 eV, the lowest energy that is looked at, so no onset is given.", "Between 0.5 and 5 eV, a small sphere of it in water absorbs with its most prominent peak at 2.32 eV, where its cross-section for each volume is 48 μm² per μm³ and ε is −4.3 + 3.8i for the polarisation that absorbs most. By 5 eV that cross-section has risen further, to 89. The sphere's plasmon needs ε₁ near −3.5 and a small ε₂.", "From 7.09 eV to 7.29 eV, ε₁ is negative for one polarisation and positive for another. But to count as hyperbolic it has to be larger in size than ε₂ in both, and no such range is 0.05 eV wide. Within that stretch it comes nearest at 7.19 eV, where ε is −0.09 + 3.4i along a, 0.10 + 3.5i along b and −0.09 + 3.4i along c."]}, "run_times": {"this_property": ["r²SCAN single point with independent-particle optics (16 atoms, 240 k-points, 120-point k-mesh for the optics, 212 bands, k·p interpolation between the k-points): 4.3 min on 4 vCPUs (Intel Xeon)."]}}